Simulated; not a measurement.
{"formula": "BaLaSe2", "space_group": "R-3m", "property": "plasma frequency and Fermi velocity", "method": {"name": "r²SCAN+rVV10", "program": "The DFT code and BoltzTraP2 26.3.1", "known_error": "In our tests on 28 metals, its plasma frequencies missed the measured ones by 13% in the median and were mostly too high, most of all in the magnets Fe and FeSn, at 1.7 and 2.6 times the measured."}, "notes": ["BoltzTraP2 interpolated the bands from 1248 irreducible k-points. The sums over the Fermi surface are at 300 K, without spin–orbit coupling. The plasma frequency is Drude's, unscreened. All electrons are taken to have one mean free path λ, which isn't calculated. Correlations that make electrons heavier are left out."], "structure": {"cell": {"a": 4.424, "c": 22.251}, "sites": [["Ba", "3a", 0, 0, 0], ["La", "3b", 0, 0, 0.5], ["Se", "6c", 0, 0, 0.2428]], "relaxed_in": "r²SCAN+rVV10", "starting_structure": "a calculated one from the Alexandria database"}, "values": {"plasma_frequency_eV": 3.85, "rms_fermi_velocity_1e5_m_per_s": 6.38, "resistivity_times_mean_free_path_1e-16_ohm_m2": 21.7, "lowest_plasma_frequency_eV": 3.83, "highest_plasma_frequency_eV": 3.9, "resistivity_times_mean_free_path_along_best_axis_1e-16_ohm_m2": 21.1, "resistivity_times_mean_free_path_along_worst_axis_1e-16_ohm_m2": 22.1}, "ground_state": {"method": "r²SCAN+rVV10", "program": "dft", "energy_above_hull_meV_per_atom": 28, "magnetic_order": "none"}, "notes_on_the_results": {"notes": ["The plasma frequency is 3.83 eV in the ab plane and 3.90 along c, with a root mean square of 3.85. On their own k-mesh, these sums have 0.44 states per eV and atom at the Fermi level.", "The resistivity times λ is 22.1 × 10⁻¹⁶ Ω m² in the ab plane and 21.1 along c, with a harmonic mean of 21.7."]}, "run_times": {"this_property": ["r²SCAN+rVV10 single point with band energies, 2 runs (4 atoms, 392 k-points): 12 s (bands at 88 k-points) and 16 s (bands at 169 k-points) on 4 vCPUs (AMD EPYC).", "r²SCAN+rVV10 single point with band energies, 5 runs (4 atoms, 392 k-points): from 6 s (bands at 320 k-points) to 12 s (bands at 1,248 k-points) on 16 vCPUs (AMD EPYC), summing to 42 s.", "BoltzTraP2, band interpolation and Boltzmann transport, 4 runs (4 atoms, 2 bands): from 3 s (88 irreducible k-points) to 11 s (1,248 irreducible k-points) on 4 vCPUs (Intel Xeon), summing to 23 s.", "Together these used 15 vCPU-minutes."]}}